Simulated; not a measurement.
{"formula": "Lu4NiGa12", "space_group": "Im-3m", "property": "Bader charges", "method": {"name": "r²SCAN, with Bader's analysis of the density", "program": "our DFT code", "known_error": "In our tests on over 100 crystals, our DFT code's and VASP's mean charges of an element differed by 0.01 e in the median, and by about 0.3 e at most, in perchlorates, where our DFT code's match a calculation with all the electrons."}, "notes": ["A Bader charge is not an oxidation state: in a salt it's usually smaller, and in an alloy it also counts how the atoms share the space.", "Our own script averages the atoms' charges, and gives any maximum of the density on a bond between two like atoms of a non-metal or metalloid to those atoms.", "Electrons between the atoms, as in an electride, count as an atom's unless the density has a maximum there."], "values": {"mean_charges_e": {"Lu": 1.49, "Ni": -0.5, "Ga": -0.45}, "mean_basin_volumes_Å3": {"Lu": 14.8, "Ni": 14.7, "Ga": 18.5}}, "structure": {"cell": {"a": 8.391}, "sites": [["Lu", "8c", 0.25, 0.25, 0.25], ["Ni", "2a", 0, 0, 0], ["Ga", "12d", 0.25, 0, 0.5], ["Ga", "12e", 0.2872, 0, 0]], "relaxed_in": "r²SCAN", "starting_structure": "a calculated one from the Materials Project"}, "ground_state": {"method": "r²SCAN", "program": "our DFT code", "energy_above_hull_meV_per_atom": 0, "magnetic_order": "none"}, "run_times": {"this_property": ["Our DFT code, r²SCAN single point with Bader charges (17 atoms, 7×7×7 k-mesh): 57 s on 4 vCPUs (AMD EPYC)."]}}